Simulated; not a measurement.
{"reaction": "SiMe(OMe)3 → SiMe(OMe)2 + OMe", "what": "Loss of OMe from trimethoxy(methyl)silane as a radical, in the gas", "ligands": {"Me": "methyl", "OMe": "methoxo"}, "about": "Each species is calculated as one uncharged molecule in vacuum, in its lowest form found, whatever its form in a real solid, liquid or vapour. Molecules are chosen to fill series, and some have never been made.", "series": ["Loss of OMe from MMe(OMe)3 as a radical, in the gas", "Loss of X from SiMeX3 as a radical, in the gas", "Loss of OMe from Si(OMe)3Z as a radical, in the gas", "Loss of OMe from Si(OMe)ₙMe₄₋ₙ as a radical, in the gas"], "method": {"program": "The DFT code, in Gaussian basis sets, with all electrons and scalar relativity (X2C).", "structures": "Shapes, conformers and spins were searched with the learned potential OrbMol-v2. The lowest few of each spin were then relaxed in PBE0-D3(BJ), which also gave the harmonic vibrations. That used x2c-TZVPPall on C and H, and the energies' basis on other atoms.", "energies": "Single points on those structures, each with a search for lower electronic states, in x2c-TZVPPall (quadruple zeta from K on) with added diffuse functions, and with no counterpoise correction. Open shells are unrestricted, and so is a singlet where that lowers it. Each species has the spin that is lowest in ωB97M-V, which is the main method. ωB97M(2) is a double hybrid.", "CCSD(T)": "On restricted Hartree–Fock orbitals, in x2c-TZVPPall, plus MP2's change on going to x2c-QZVPPall with added diffuse functions. Hf to Hg instead have cc-pwCVTZ-PP and cc-pwCVQZ-PP, with core potentials. The valence is correlated, with any shells just under it, and the rest is frozen. It isn't extrapolated to a complete basis.", "thermal_terms": "An ideal gas at 1 bar, of rigid rotors with PBE0-D3(BJ)'s unscaled harmonic vibrations. The entropy of modes under about 100 cm⁻¹ is damped by Grimme's formula. Only one conformer counts, so entropies and free energies of floppy molecules are rough. All the methods share these terms, and the spin–orbit shift.", "charges_and_bond_orders": "Intrinsic charges and spin populations come from the DFT code's own form of intrinsic atomic orbitals, and bond orders are Wiberg–Mayer indices in similar orbitals.", "spin_orbit_coupling": "Only degenerate radicals' first-order lowering is counted, from their PBE0 orbitals, or for a free atom from the DFT code's built-in PBE atom."}, "check_against_measurements": "This reaction counts as unchecked, as the check had too few cases like it. On 36 measured main-group bond enthalpies (nearly all to H, halogens or alkyls, and none of them to Ga or In), ωB97M-V is off by a mean of 10 kJ/mol (3.1%), and passes the marks that were set beforehand.", "check_of_the_search": "Of 139 random reactions that were searched again, with 2.5 times the effort and other random starts, 0 of 263 species and 2 of 32 saddles came out over 4 kJ/mol lower. The largest fall in a barrier was 41 kJ/mol (13%). The reaction enthalpies moved by a mean of 0.1 kJ/mol (0.04%). That leaves out 1 whose repeat hadn't ended.", "products_less_reactants": {"enthalpy_at_298_K_kJ_per_mol": {"ωB97M-V": 512.7, "PBE0-D3(BJ)": 478.7, "r²SCAN-D4": 475.1, "ωB97M(2)": 513.0, "CCSD(T)": 517.6}, "agreement": "The 5 values agree on its sign. They span 42 kJ/mol, or 8% of ωB97M-V's.", "its_parts_kJ_per_mol": {"ωB97M-V electronic energy": 530.1, "spin–orbit shift": -0.8, "PBE0-D3(BJ) zero-point energy": -19.7, "heating to 298 K": 3.0}, "PBE0-D3(BJ)_entropy_at_298_K_J_per_mol_K": 174, "ωB97M-V_Gibbs_energy_at_1_bar_kJ_per_mol": {"298 K": 461, "500 K": 424, "700 K": 387}, "D3(BJ)_dispersion's_part_of_PBE0's_value_kJ_per_mol": 9.4}, "the_broken_bond_in_PBE0-D3(BJ)": {"ligand": "OMe", "distances_Å": {"Si–O": 1.642}, "bond_order": 0.75, "relaxed_force_constant_N_per_m": 454, "ligand's_intrinsic_charge_e": -0.47, "ligand's_Bader_charge_e": -0.83, "electronic_energy_to_part_the_unrelaxed_fragments_kJ_per_mol": 503, "their_relaxation_afterwards_kJ_per_mol": {"the rest": -2, "the ligand": -5}}, "ceilings_on_the_rate": {"method": "A rough ceiling, as no path was searched: the equilibrium constant, times the rate at which the two products would rejoin if every collision of hard spheres 5 Å across did so, and at most kT/h. A barrier to rejoining, a change of spin or the need to line up makes the real rate lower, perhaps by powers of ten. It's the forward rate alone, in the high-pressure limit, so a small molecule at a reactor's pressure can be far slower, and a surface far faster. The rates aren't checked against measurements, and an error of 10 kJ/mol changes one 8-fold at 300 °C. The methods share their entropies, whose error can be tenfold too, and isn't in the spread.", "200 °C": {"log10_of_the_rate_per_s": {"ωB97M-V": -37.4, "PBE0-D3(BJ)": -33.7, "r²SCAN-D4": -33.3, "ωB97M(2)": -37.5, "CCSD(T)": -38.0}, "spread_across_methods_in_powers_of_ten": 4.7, "in_ωB97M-V": {"set_by": "the products' parting", "ΔH_kJ_per_mol": 512, "log10_of_the_prefactor_of_exp(−ΔH/RT)_per_s": 19.1}}, "300 °C": {"log10_of_the_rate_per_s": {"ωB97M-V": -27.5, "PBE0-D3(BJ)": -24.5, "r²SCAN-D4": -24.1, "ωB97M(2)": -27.6, "CCSD(T)": -28.0}, "spread_across_methods_in_powers_of_ten": 3.9, "in_ωB97M-V": {"set_by": "the products' parting", "ΔH_kJ_per_mol": 511, "log10_of_the_prefactor_of_exp(−ΔH/RT)_per_s": 19.1}}, "400 °C": {"log10_of_the_rate_per_s": {"ωB97M-V": -20.6, "PBE0-D3(BJ)": -18.0, "r²SCAN-D4": -17.7, "ωB97M(2)": -20.6, "CCSD(T)": -21.0}, "spread_across_methods_in_powers_of_ten": 3.3, "in_ωB97M-V": {"set_by": "the products' parting", "ΔH_kJ_per_mol": 511, "log10_of_the_prefactor_of_exp(−ΔH/RT)_per_s": 19.0}}}, "species": [{"species": "SiMe(OMe)3", "name": "trimethoxy(methyl)silane", "formula": "C4H12O3Si", "spin": "singlet", "starts_relaxed": {"by the learned potential": 32, "by DFT, until clearly higher": 3}, "in_PBE0-D3(BJ)": {"bonds_to_the_centre": [{"ligand": "Me", "count": 1, "distances_Å": {"Si–C": 1.848}, "bond_order": 0.83, "relaxed_force_constant_N_per_m": 310, "ligand's_intrinsic_charge_e": -0.32}, {"ligand": "OMe", "count": 2, "distances_Å": {"Si–O": 1.631}, "bond_order": 0.77, "relaxed_force_constant_N_per_m": 478, "ligand's_intrinsic_charge_e": -0.46}, {"ligand": "OMe", "count": 1, "distances_Å": {"Si–O": 1.642}, "bond_order": 0.75, "relaxed_force_constant_N_per_m": 454, "ligand's_intrinsic_charge_e": -0.47}], "angles_degrees": {"C–Si–O": [107, 112, 114], "O–Si–O": [105, 108, 112]}, "centre's_charge_e": {"intrinsic": 1.7, "Bader": 3.17}, "dipole_moment_D": 1.15, "highest_filled_level_eV": -8.06, "orbital_gap_eV": 7.87, "zero_point_energy_kJ_per_mol": 434.5, "entropy_at_298_K_J_per_mol_K": 463, "strongest_harmonic_infrared_bands_[cm⁻¹,km/mol]": [[860, 162], [880, 150], [1147, 557], [1217, 284], [3018, 134]], "atoms_Å": "Si 0.000 0.000 0.000; C 1.064 1.033 -1.103; H 1.207 0.538 -2.064; H 2.045 1.200 -0.653; H 0.609 2.007 -1.292; C 1.672 -1.713 1.240; O 0.629 -1.469 0.326; H 1.789 -2.792 1.345; H 2.620 -1.298 0.883; H 1.450 -1.285 2.221; C -2.453 -1.039 -0.287; O -1.413 -0.225 -0.782; H -2.766 -0.725 0.714; H -3.304 -0.951 -0.962; H -2.144 -2.086 -0.242; C -0.746 2.000 1.637; O -0.221 0.706 1.466; H -1.716 2.111 1.141; H -0.067 2.764 1.244; H -0.882 2.178 2.704"}}, {"species": "SiMe(OMe)2", "name": "dimethoxo(methyl)silicon", "formula": "C3H9O2Si", "spin": "doublet", "⟨S²⟩_in_ωB97M-V": 0.751, "starts_relaxed": {"by the learned potential": 32, "by DFT, until clearly higher": 3}, "in_PBE0-D3(BJ)": {"bonds_to_the_centre": [{"ligand": "Me", "count": 1, "distances_Å": {"Si–C": 1.859}, "bond_order": 0.92, "relaxed_force_constant_N_per_m": 286, "ligand's_intrinsic_charge_e": -0.27}, {"ligand": "OMe", "count": 2, "distances_Å": {"Si–O": 1.647}, "bond_order": 0.83, "relaxed_force_constant_N_per_m": 435, "ligand's_intrinsic_charge_e": -0.45}], "angles_degrees": {"C–Si–O": [106], "O–Si–O": [113]}, "centre's_charge_e": {"intrinsic": 1.18, "Bader": 2.32}, "centre's_intrinsic_spin_population": 0.76, "dipole_moment_D": 1.32, "highest_filled_level_eV": -5.39, "orbital_gap_eV": 3.69, "zero_point_energy_kJ_per_mol": 319.3, "entropy_at_298_K_J_per_mol_K": 404, "strongest_harmonic_infrared_bands_[cm⁻¹,km/mol]": [[846, 119], [1141, 160], [1156, 235], [1214, 198], [3019, 136]], "atoms_Å": "Si 0.000 0.000 0.000; C 1.550 -0.557 0.863; H 1.422 -1.560 1.269; H 2.394 -0.558 0.174; H 1.768 0.130 1.685; C -2.554 0.259 0.922; O -1.198 -0.058 1.128; H -2.910 -0.088 -0.054; H -2.717 1.338 0.990; H -3.145 -0.229 1.697; C -0.557 2.312 -1.342; O 0.302 1.520 -0.557; H 0.044 3.047 -1.879; H -1.107 1.712 -2.075; H -1.277 2.846 -0.715"}}, {"species": "OMe", "name": "methoxyl radical", "formula": "CH3O", "smiles": "C[O]", "spin": "doublet", "⟨S²⟩_in_ωB97M-V": 0.754}], "run_times": ["search over shapes, conformers and spins, with the learned potential OrbMol-v2, 3 runs (5 to 20 atoms): 16 to 43 s each on 4 vCPUs (AMD EPYC).", "PBE0-D3(BJ) relaxations and vibrations, in the DFT code (20 atoms): 64 s on 8 vCPUs (AMD EPYC).", "single points in four functionals, with PBE0's charges and bond orders, in the DFT code (20 atoms): 59 s on 8 vCPUs (AMD EPYC).", "PBE0-D3(BJ) relaxations and vibrations, in the DFT code, 2 runs (5 to 15 atoms): 26 to 100 s each on 4 vCPUs (AMD EPYC).", "single points in four functionals, with PBE0's charges and bond orders, in the DFT code, 2 runs (5 to 15 atoms): 17 to 67 s each on 4 vCPUs (AMD EPYC).", "CCSD(T) in a triple-zeta basis, and MP2 in a quadruple-zeta one, in the DFT code, 2 runs (15 to 20 atoms): 241 to 248 s each on 16 vCPUs (AMD EPYC).", "CCSD(T) in a triple-zeta basis, and MP2 in a quadruple-zeta one, in the DFT code (5 atoms): 16 s on 4 vCPUs (AMD EPYC).", "PBE0-D3(BJ) single points of the two unrelaxed fragments, in the DFT code (15 atoms): 7 s on 4 vCPUs (AMD EPYC)."]}